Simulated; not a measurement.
{"formula": "TiPd3In2", "space_group": "P4/mmm", "property": "optical response and colour of a metal", "method": {"name": "r²SCAN", "program": "dft", "known_error": "In our tests on 21 metals, its reflectance near 633 nm missed the measured one by 4 percentage points in the median, but by 19 to 28 in copper, TiN and AuAl₂, and in an earlier test by 38 in VN."}, "notes": ["The spectrum is that of independent particles, without local fields or spin–orbit coupling. The free electrons' damping isn't calculated, but taken as 0.1 eV. The transitions between bands are smeared by 0.1 eV, and their lifetimes, which would smooth peaks and dips, are left out.", "A reflectance is a flat surface's at normal incidence, and the colour is that of its mirror reflection in daylight. They and ε are means over polarisations. The film is free-standing and has that mean ε, and the sunlight is AM1.5G. The sphere is far smaller than the wavelength, and a value for a range is a mean over photon energy.", "The lowest plasmon is taken as the first energy at which ε₁ rises through zero with an ε₂ under 2, or under 5 if that zero is sharp. The strongest peak of energy loss can lie far higher. Over 8 eV ε₁ often grazes zero, so the plasmon can be many eV wide, and another zero could have counted. Its energy hasn't been tested against measurement."], "caution": "The crystal's structure or ground state is in some doubt; see the notes after the results.", "structure": {"cell": {"a": 3.282, "c": 9.412}, "sites": [["Ti", "1a", 0, 0, 0], ["Pd", "1d", 0.5, 0.5, 0.5], ["Pd", "2h", 0.5, 0.5, 0.1476], ["In", "2g", 0, 0, 0.3272]], "relaxed_in": "r²SCAN", "starting_structure": "a calculated one from the Alexandria database"}, "values": {"unscreened_plasma_energy_of_free_electrons_eV": 4.38, "least_unscreened_plasma_energy_over_polarisations_eV": 2.45, "polarisation_of_plasmon_and_onset": "across c", "lowest_plasmon_eV": 12.19, "interband_onset_eV": null, "reflectance_percent": {"450 nm": 45, "550 nm": 53, "633 nm": 60, "650 nm": 61}, "permittivity_at_633_nm": {"ε1": -6.0, "ε2": 18}, "interband_ε2": {"0.5 eV": 24, "0.75 eV": 20, "1 eV": 36, "1.25 eV": 51, "1.5 eV": 36, "2 eV": 17, "3 eV": 12, "5 eV": 9.1}, "plasmonic_quality_−ε1/ε2_at_633_nm": 0.34, "colour_CIELAB": {"L*": 79, "a*": 1, "b*": 8, "C*": 8}, "sunlight_absorbed_by_an_opaque_piece_percent": 40, "daylight_through_a_10_nm_film_percent": 29, "width_of_hyperbolic_range_eV": 0.28, "absorption_of_a_small_sphere_in_water_um2_per_um3": {"400 to 700 nm": 18, "700 to 1350 nm": 4.5}, "mean_interband_ε2_from_800_to_2500_nm": 34}, "ground_state": {"method": "r²SCAN", "program": "dft", "energy_above_hull_meV_per_atom": 13, "magnetic_order": "none"}, "notes_on_the_results": {"notes": ["The free electrons' plasma energy is 4.38 eV (5.1 across c and 2.5 along c). The plasmon is given for light polarised across c, where the crystal conducts best. That polarisation's ε₁ first rises through zero at 1.10 eV, but with an ε₂ of 24 that is too damped to count as a plasmon. The lowest zero that is sharp, or has little loss, is the plasmon at 12.19 eV.", "Up to 8 eV, the mean ε₂ of the transitions between bands has a local peak of 56 at 1.3 eV. For light polarised across c, the ε₂ of the transitions between bands is already over 1 at 0.3 eV, the lowest energy that is looked at, so no onset is given. A clear window, in which it stays under 1 just above the plasmon, is looked for only where the plasmon lies under 5 eV.", "At 633 nm, by axis, ε is −2.0 + 19i across c and −14 + 15i along c. Depending on the polarisation, it reflects 55% across c and 71% along c, a contrast of 16 points.", "The absorption of a small sphere of it in water has no strong, clear peak between 0.5 and 5 eV, but rises to 58 μm² per μm³ by 5 eV. The sphere's plasmon needs ε₁ near −3.5 and a small ε₂.", "From 0.50 eV to 0.78 eV the crystal is hyperbolic: ε₁ is negative for one polarisation and positive for another, and in both larger in size than ε₂. The loss matters least at 0.63 eV, where ε is −48 + 27i across c and 44 + 25i along c. Its lower end is set by the positive ε₁, and just beyond it ε is 26 + 26i along c. Its upper end is set by the negative ε₁, and just beyond it ε is −18 + 19i across c.", "The remaining notes are on the crystal's structure and ground state.", "Another structure of this formula, one from Alexandria in space group Cmmm, lies 9 meV per atom below the crystal."]}, "run_times": {"this_property": ["r²SCAN single point with independent-particle optics (6 atoms, 588 k-points, 147-point k-mesh for the optics, 98 bands, k·p interpolation between the k-points): 49 s on 4 vCPUs (AMD EPYC)."]}}